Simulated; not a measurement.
{"formula": "TaRu", "space_group": "Pmma", "property": "Bader charges", "method": {"name": "r²SCAN, with Bader's analysis of the density", "program": "our DFT code", "known_error": "In our tests on over 100 crystals, our DFT code's and VASP's mean charges of an element differed by 0.01 e in the median, and by about 0.3 e at most, in perchlorates, where our DFT code's match a calculation with all the electrons."}, "notes": ["Sites are numbered by element in the order of the structure's list, and are given only where an element's atoms differ by 0.05 e or more.", "A Bader charge is not an oxidation state: in a salt it's usually smaller, and in an alloy it also counts how the atoms share the space.", "Our own script averages the atoms' charges, and gives any maximum of the density on a bond between two like atoms of a non-metal or metalloid to those atoms.", "Electrons between the atoms, as in an electride, count as an atom's unless the density has a maximum there.", "The values leave out spin–orbit coupling."], "caution": "The crystal's structure or ground state is in some doubt; see the notes after the results.", "values": {"mean_charges_e": {"Ta": 1.2, "Ru": -1.2}, "charges_of_unlike_sites_e": {"Ta1": 1.3, "Ta2": 1.14, "Ru1": -1.14, "Ru2": -1.23}, "mean_basin_volumes_Å3": {"Ta": 13.4, "Ru": 18.0}}, "structure": {"cell": {"a": 13.654, "b": 3.049, "c": 4.534}, "sites": [["Ta", "2e", 0.25, 0, 0.1858], ["Ta", "4i", 0.0773, 0, 0.6985], ["Ru", "2f", 0.25, 0.5, 0.682], ["Ru", "4j", 0.0933, 0.5, 0.1876]], "relaxed_in": "r²SCAN", "starting_structure": "a calculated one from the Open Quantum Materials Database"}, "ground_state": {"method": "r²SCAN", "program": "our DFT code", "energy_above_hull_meV_per_atom": 27, "magnetic_order": "none"}, "notes_on_the_results": {"notes": ["The remaining notes are on the crystal's structure and ground state.", "The crystal lies 27 meV per atom above another structure of this formula, one from our own calculations in space group P2/m."]}, "run_times": {"this_property": ["Our DFT code, r²SCAN single point with Bader charges (12 atoms, 468 k-points): 74 s on 4 vCPUs (Intel Xeon)."]}}